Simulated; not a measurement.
{"formula": "LaCu2In", "space_group": "Fm-3m", "property": "thermal expansion", "method": {"name": "the quasi-harmonic approximation to first order (Grüneisen's relation), by finite displacements in r²SCAN", "program": "The DFT code for the forces and stresses, with our own scripts for the phonons and their sums", "known_error": "In our test of r²SCAN on 24 metals, mostly elements, the mean coefficient near 300 K was typically 10% from the measured one, and nine in ten were within 27%."}, "notes": ["The phonons are frozen waves at 5 special wavevectors, in supercells of up to 16 atoms, with the crystal pulled and pushed by up to 0.8%.", "The modes and the stiffness are kept as at 0 K, so above 300 K a real crystal's coefficient usually rises further than these do.", "The full quasi-harmonic approximation, which lets the crystal soften as it swells, is no surer than the first order. Here the full approximation takes each frequency as a straight line in the strain. In our test on seven cubic crystals, a fifth to a third of its rise over the first-order value came from that simplification.", "In our test, a finer set of wavevectors typically moved the Grüneisen parameter of a group of modes by under 0.1, but by up to 0.4, and its mean frequency by up to 6%.", "The listed modes are at the volume of 0 K, and their Grüneisen parameters are for pressure from all sides. A single mode's is less sure than a group's, above all at a low frequency.", "Left out are defects, melting and other changes of phase, and any anharmonicity beyond the modes' shift with strain.", "A mean coefficient is over the directions, and at one temperature unless a range is named. The bulk moduli are Reuss's bound. Those at 0 and 300 K are the static lattice's at those temperatures' volumes, so they have only the softening that comes from swelling. The modes are grouped by frequency, and their Grüneisen parameters are weighted by heat capacity. Those, the thermal pressures and any compliances are at the volume of 0 K with zero-point motion, and the mean coefficient is the thermal pressure over three times the modulus there.", "Wavevectors q are in the reciprocal axes of the conventional cell.", "The remaining notes are on the crystal's structure and ground state.", "A real form can lie above another if it is made at high pressure or temperature. DFT can also misrank two forms, as r²SCAN puts rutile above anatase, and hcp Co above bcc."], "caution": "Some of these results are doubtful; see the notes after them.", "values": {"mean_linear_expansion_at_300_K_1e-6_per_K": 22, "mean_linear_expansion_by_temperature_1e-6_per_K": {"100 K": 19.8, "200 K": 22, "300 K": 22, "400 K": 23, "500 K": 23, "700 K": 23, "1000 K": null, "1300 K": null}, "mean_linear_expansion_from_300_to_1000_K_1e-6_per_K": null, "fully_quasi_harmonic_expansion_at_300_K_1e-6_per_K": 29, "electrons_part_of_expansion_1e-6_per_K": 0.1, "mean_gruneisen_parameter_at_300_K": 2.55, "mean_frequency_by_third_of_the_modes_cm-1": {"lowest": 56, "middle": 96, "highest": 136}, "gruneisen_parameter_by_third_of_the_modes": {"lowest": 3.6, "middle": 2.1, "highest": 2.0}, "part_of_mean_expansion_by_third_of_the_modes_1e-6_per_K": {"lowest": 10.5, "middle": 6.0, "highest": 5.8}, "thermal_pressure_at_300_K_MPa_per_K": 5.2, "zero_point_swelling_percent_of_volume": 0.4, "volume_at_300_K_Å3_per_atom": 20.53, "density_at_300_K_g_per_cm3": 7.7, "static_bulk_modulus_GPa": 78, "bulk_modulus_at_0_K_GPa": 77, "bulk_modulus_at_300_K_GPa": 72, "heat_capacity_at_constant_pressure_at_300_K_J_per_K_mol_atoms": 26.0, "specific_heat_at_300_K_J_per_g_K": 0.273, "electrons_part_of_heat_capacity_J_per_K_mol_atoms": 0.3, "calculated_wavevectors": [{"at": "q = (1/4, 1/4, 1/4)", "percent_of_zone": 12.5, "modes_as_cm-1_and_gruneisen_parameter": [[39, 2.5], [39, 2.5], [60, 3.3], [79, 2.3], [79, 2.3], [86, 1.7], [104, 2.3], [105, 2.7], [105, 2.7], [141, 1.8], [149, 1.7], [149, 1.7]]}, {"at": "q = (1/2, 0, 0)", "percent_of_zone": 12.5, "modes_as_cm-1_and_gruneisen_parameter": [[21, 13.0], [21, 13.0], [77, 1.6], [77, 1.6], [79, 2.0], [93, 2.4], [100, 2.3], [105, 2.6], [105, 2.6], [138, 1.8], [153, 1.8], [153, 1.8]]}, {"at": "q = (3/4, 1/4, 1/4)", "percent_of_zone": 37.5, "modes_as_cm-1_and_gruneisen_parameter": [[37, 4.8], [44, 4.1], [70, 2.0], [83, 2.2], [86, 1.5], [96, 2.3], [97, 1.8], [103, 2.3], [104, 2.4], [142, 1.9], [148, 1.9], [150, 1.9]]}, {"at": "q = (1/2, 1/2, 0)", "percent_of_zone": 25.0, "modes_as_cm-1_and_gruneisen_parameter": [[49, 3.8], [49, 2.7], [55, 1.7], [89, 2.3], [90, 1.5], [90, 2.2], [102, 2.4], [103, 2.4], [105, 2.3], [140, 1.9], [147, 1.9], [147, 1.8]]}, {"at": "W", "percent_of_zone": 12.5, "modes_as_cm-1_and_gruneisen_parameter": [[32, 5.9], [52, 3.7], [52, 3.7], [75, 1.4], [87, 2.6], [92, 1.5], [92, 1.5], [103, 2.0], [110, 2.6], [147, 2.0], [147, 2.0], [147, 1.9]]}]}, "measured": ["Measured: volume 20.14 Å³/atom (diffraction).", "Measured: volume 20.04 Å³/atom (diffraction)."], "structure": {"cell": {"a": 6.852}, "sites": [["La", "4a", 0, 0, 0], ["Cu", "8c", 0.25, 0.25, 0.25], ["In", "4b", 0.5, 0.5, 0.5]], "relaxed_in": "r²SCAN", "starting_structure": "a measured one from the Crystallography Open Database"}, "ground_state": {"method": "r²SCAN", "program": "dft", "energy_above_hull_meV_per_atom": 68, "magnetic_order": "none"}, "notes_on_the_results": {"notes": ["The wavevectors were chosen by the learned potential PET-MAD, which gives 18.2 × 10⁻⁶/K for the mean coefficient at 300 K, on a structure that the potential relaxed and DFT didn't. In our tests such a set typically missed a denser one's mean coefficient by 1%, and one time in ten by 4%.", "By 1000 K its mean length has changed by over 1.7%, beyond which this first-order theory isn't trusted. At face value, and if the crystal stays solid, its mean coefficients in 10⁻⁶/K are 22.9 at 1000 K, 23.0 at 1300 K and an average of 22.7 from 300 to 1000 K, none of which is counted as a result.", "No mode at these wavevectors has a negative Grüneisen parameter.", "In DFT the crystal has no imaginary mode at the wavevectors that were calculated for these numbers, near the volume that zero-point motion gives it. The electrons are smeared by 0.25 eV, which can hide an instability that comes from states near the Fermi level. The crystal is stable throughout the zone in the learned potential PET-MAD, on a structure that the potential relaxed and DFT didn't.", "In its harmonic spectrum, by frozen waves, a mode at Γ or on the zone's boundary is too soft, beside the calculation's noise, to be sure of its frequency or that it's real.", "The remaining notes are on the crystal's structure and ground state.", "Another structure of this formula, one from Alexandria in space group Pmma, lies 32 meV per atom below the crystal."]}, "run_times": {"this_property": ["The learned potential PET-MAD, relaxation, and quasi-harmonic phonons in supercells (4-atom unit cell): 44 s on 4 vCPUs (Intel Xeon).", "The learned potential PET-OMat, relaxation, and quasi-harmonic phonons in supercells (4-atom unit cell): 27 s on 4 vCPUs (Intel Xeon).", "r²SCAN single point, 6 runs (4 atoms, 12×12×12 k-mesh): 7 to 11 s each on 4 vCPUs (AMD EPYC), summing to 56 s.", "r²SCAN single point, 22 runs (16 atoms): from 14 s to 43 s (both of those: 84 k-points) on 16 vCPUs (AMD EPYC), summing to 8.6 min.", "Together these used 2.4 vCPU-hours."]}}